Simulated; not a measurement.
{"property": "adsorption energy", "adsorbate": "SiMe3(OMe)", "adsorbate_name": "methoxytrimethylsilane", "adsorbate_formula": "C4H12OSi", "surface": "amorphous SiO₂ with 4.1 OH per nm²", "series": ["Adsorption of trimethylsilyl compounds, Me3SiX, on amorphous SiO₂ with 4.1 OH per nm², changing the group X", "Adsorption of SiMe3(OMe) on hydroxylated amorphous oxides, changing the oxide", "Adsorption of SiMe3(OMe) on hydroxylated SiO₂, changing its form and face", "Adsorption of SiMe3(OMe) on the metals, nitrides and oxides that meet in selective deposition, changing the surface", "Adsorption of SiMe3(OMe) on amorphous SiO₂, changing how the surface is ended"], "definition": "The energy of the slab with one adsorbate, less those of the relaxed clean slab and the free adsorbate, so that a negative one means binding. It has no zero-point, thermal or spin–orbit term.", "method": "Plane-wave PAW DFT, with a dipole correction and Gaussian smearing of 0.01 eV, extrapolated to none. r²SCAN+rVV10 relaxed the slabs at a cutoff of 570 eV with the Γ point. rev-vdW-DF2, RPBE-D3, HSE06-D3 and ωB97M-V are self-consistent single points on those structures, at 510 eV (570 for ωB97M-V). D3 is the dftd3 library's, with zero damping for RPBE and Becke–Johnson damping for HSE06. The free adsorbate is in a box, at Γ, relaxed from a conformer that the learned potential OrbMol chose. The DFT code's cutoffs are the middle of a smooth edge, and its single points have its search for lower electronic states. The slab's runs have no spin, and that with the adsorbate was tested for a magnetic state.", "slab": "The slab was cut from a glass that the learned potential PET-MAD-S 1.6 quenched from the melt, and that r²SCAN+rVV10 relaxed to zero stress. Its lower part is held, and the cut bonds there are capped with H or OH. That potential chose which silanols to condense, and annealed the top, and r²SCAN+rVV10 then chose among several forms. Its cell has 60 O, 29 Si and 12 H, and one adsorbate on one side, which is 0.69 per nm².", "search": "The learned potential PET-MAD with D3 and another learned potential proposed poses from 240 starts and 48 further moves. DFT took a few steps in 10 trials, and went on to relax 5. The search was for the whole molecule, and didn't look for its reactions, whose products may lie much lower. Starts were put in contact, so a barrier may lie between the gas and a structure here.", "known_errors": "Against 14 measured energies of small molecules on hydroxylated silica, r²SCAN+rVV10 failed our check. It missed them by 0.51 eV on average (95% of their mean), mostly binding too strongly, and changes between like cases by 0.30 eV (326%). The other methods' errors in the energies were 83% in rev-vdW-DF2, 78% in RPBE-D3, 101% in HSE06-D3 and 93% in ωB97M-V. All but one of those cases set a powder against the best site of a small patch of glass, which has deep hollows and strained Si. They leave out additions across a Si–O bond, by a rule made after the first results. On quartz, the one crystal, r²SCAN+rVV10's error was 5%. None of those adsorbates had Si. In 76 adsorptions of molecules on silicon and, less often, its oxide and nitride, mostly weak ones, the mean differences from our values corrected to CCSD(T) were 8% (0.05 eV) for r²SCAN+rVV10, 10% for rev-vdW-DF2, 12% for ωB97M-V, 15% for RPBE-D3 and 17% for HSE06-D3. In 70 random cases, two searches that were at least as thorough as this one differed by over 0.05 eV in five (by up to 1.2 eV, or about 50%), and in a sixth only one of them found a minimum with the molecule whole. So a lower structure is missed in a few per cent or more. In 25 cases, 1.3 to 2 times the area moved the energy by 0.02 eV on average (1%), and 0.19 at most. In 27 cases on nine crystalline faces, a slab half as thick again moved it by 0.01 eV on average (1%) and 0.08 at most, but on rutile TiO₂(110) the thickness moved it by up to 0.3 eV (12%). ", "notes": ["This is one patch of 1.5 nm² of one glass, whose sites differ from each other and from other patches'. It has strained small rings, and hollows about 5 Å deep.", "The energies here count from a higher, metastable form."], "adsorption_energy_eV": {"r²SCAN+rVV10": -1.04, "rev-vdW-DF2": -0.98, "RPBE-D3": -1.01, "HSE06-D3": -1.13, "ωB97M-V": -1.09}, "agreement": "The 5 functionals agree on the sign. They span 0.15 eV, or 14% of r²SCAN+rVV10's value.", "log10_of_the_desorption_rate_per_s": {"about": "Only an estimate, which takes the binding energy for the barrier. Its prefactor of 1e16 per second is assumed, and could be off by two or three powers of ten. Each 0.1 eV of error in the energy is about another, and r²SCAN+rVV10 mostly binds too strongly, so the true rate is probably higher, and may lie outside the range. A reaction may come first.", "150 °C": {"r²SCAN+rVV10": 4, "range_over_the_functionals": [3, 4]}, "300 °C": {"r²SCAN+rVV10": 7, "range_over_the_functionals": [6, 7]}}, "in_r²SCAN+rVV10": {"geometry": {"about": "A bond here is a distance within 0.4 Å of the sum of two covalent radii, or 0.3 Å with H.", "binding": "No atom of it is within bonding distance of the surface. It accepts 1 hydrogen bond.", "hydrogen_bonds_ang": [{"surface O–H···O": 1.72}], "height_of_its_lowest_C_over_the_outermost_O_ang": -1.38, "its_most_changed_bonds_free_and_adsorbed_ang": {"Si–O": [[1.653, 1.693]], "C–O": [[1.413, 1.432]]}, "largest_move_in_the_slab_but_for_H_ang": {"O": 0.25}, "shortest_distance_to_its_periodic_images_ang": 7.37}, "parts_of_the_energy_eV": {"straining_the_slab": 0.1, "straining_the_adsorbate": 0.06, "joining_the_two_in_those_shapes": -1.2}, "rVV10's_term_within_the_whole_eV": -0.45, "bader_charges_e": {"net_on_the_adsorbate's_atoms": 0.05, "at_its_closest_bonds_before_and_after": {"surface H (which had bonds to 1 O)": [0.62, 0.66], "adsorbate O (which had bonds to 1 C and 1 Si)": [-1.42, -1.4]}}, "dipole_of_the_free_adsorbate_debye": 0.98, "shift_of_the_vacuum_level_on_adsorption_eV": -0.08, "other_relaxed_structures": [{"binding": "No atom of it is within bonding distance of the surface, and it has no ordinary hydrogen bond.", "energy_from_the_same_zero_eV": -0.79}], "structure": {"about": "In Å, from the slab's nearest atom, with z along the outward normal.", "cell_ang": [[12.048, 0.0, 0.0], [-0.184, 12.041, 0.0], [0.0, 0.0, 32.0]], "adsorbate": ["Si 3.18 -0.20 0.25", "C 3.07 1.49 1.01", "H 2.25 1.57 1.72", "H 2.96 2.27 0.25", "H 4.00 1.70 1.55", "C 3.75 -1.48 1.48", "H 3.82 -2.47 1.03", "H 4.75 -1.23 1.83", "H 3.09 -1.54 2.34", "C 4.29 -0.22 -1.24", "H 5.32 -0.04 -0.91", "H 4.03 0.56 -1.96", "H 4.28 -1.18 -1.77", "C 1.35 -1.94 -0.63", "O 1.60 -0.59 -0.21", "H 2.15 -2.30 -1.29", "H 0.41 -1.96 -1.19", "H 1.27 -2.60 0.23"], "nearest_atoms_of_the_slab": ["H 0.00 0.00 0.00", "O -1.41 -3.18 -2.62", "O 1.89 -3.07 -3.83", "O -0.90 0.37 -0.16", "H 7.52 -1.30 0.02", "H -1.21 -3.67 0.48", "O 1.90 2.20 -2.32", "O 2.21 4.53 -1.16", "O -0.94 -4.26 -0.22", "O 1.62 -0.41 -3.41", "O 4.06 2.04 -4.45", "O 7.05 2.32 -0.63", "Si 1.10 3.48 -1.68", "O 7.04 -2.23 -2.52", "O 0.07 2.82 -0.62", "O 7.21 -2.22 0.14", "O 8.37 0.06 -0.44", "Si 8.20 1.43 -1.31", "Si 1.10 1.14 -3.28", "Si 1.22 -1.67 -4.37", "Si -1.85 -4.33 -1.56", "O -0.39 -1.72 -4.46", "O 7.87 1.05 -2.87", "Si -0.90 1.63 -1.17", "O 2.88 -5.39 -2.77", "Si 1.94 -4.70 -3.90", "O -0.40 1.17 -2.68", "O 6.13 -4.25 -1.08"]}}, "orbital_levels_from_the_vacuum_eV": {"about": "A thin slab's edges differ from a thick crystal's, and may be those of either face. An empty level within 1.2 eV of the vacuum is left out.", "r²SCAN+rVV10": {"clean_slab_over_the_whole_zone": {"highest_filled": -8.15, "lowest_empty": -1.94}, "free_adsorbate": {"highest_filled": -6.44}, "with_the_adsorbate_on_the_mesh": {"highest_filled": -7.03, "lowest_empty": -1.81, "shares_of_those_on_the_adsorbate": [0.98, 0.05]}}, "HSE06": {"clean_slab_over_the_whole_zone": {"highest_filled": -9.09, "lowest_empty": -1.75}, "free_adsorbate": {"highest_filled": -7.24}, "with_the_adsorbate_on_the_mesh": {"highest_filled": -7.73, "lowest_empty": -1.59, "shares_of_those_on_the_adsorbate": [0.98, 0.05]}}}, "runs_below": "They are those on the slab with its adsorbate, and any that ran out of memory. The references' had like inputs, and are left out with their warnings. The first steps were stopped after six on purpose, which the DFT code can call a failure.", "run_times": ["relaxations with a learned potential, and not DFT (119 atoms): 54 s on one shared H100.", "search for poses with the learned potential PET-MAD-S 1.6.0 and D3 (119 atoms): 1,385 s on 16 vCPUs (AMD EPYC).", "r²SCAN+rVV10 first steps from several poses in the DFT code, 3 runs (119 atoms): 200 to 357 s each on 8 vCPUs (AMD EPYC).", "r²SCAN+rVV10 relaxation, 5 runs (119 atoms): 36 to 258 s each on 8 vCPUs (AMD EPYC, Intel Xeon).", "r²SCAN+rVV10 single point, 3 runs (119 atoms): 125 to 192 s each on 8 vCPUs (AMD EPYC).", "rev-vdW-DF2 and RPBE single points (119 atoms): 42 s on 8 vCPUs (AMD EPYC).", "HSE06 single point (119 atoms): 14 s on one H100.", "ωB97M-V single point (119 atoms): 19 s on one H100."]}